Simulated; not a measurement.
{"material": "amorphous SiO₂/largely crystalline HfO₂ with an oxide layer of 50% Sc and 50% Sr", "family": "dipole layers between amorphous silica and largely crystalline hafnia", "design": {"dopant": "Sr", "codopant": "Sc", "share": 50}, "added_cations_1e14_per_cm2": {"Sc": 3.63, "Sr": 3.63}, "method": "Learned potentials made this structure. NEP89 quenched the two films, and PET-MAD relaxed them, and then, with every mass set to 25 u, melted the middle of the stack at 5000 K, held it at 3200 K for 4.5 ps, cooled it to 1400 K in 9 ps and then to 100 K, and relaxed it. r²SCAN at 500 eV (PAW, Γ point, dipole correction) then relaxed it for up to 12 steps, towards 0.12 eV/Å. Atoms tagged 0 stayed where the potentials put them, and those tagged 2 moved as one body. The undoped stacks' and crystalline oxides' values were calculated beforehand in the DFT code, with the same PAW files. A threshold shift is the vacuum step of a blank, which is the same stack with a layer of HfO₂, less this stack's.", "check_against_measurements": "This method missed its check: for six elements, differences between mean shifts were 0.32 V off, where 0.25 was allowed and predicting no change gives 0.44. That supports a large change's direction, and not its size. The other quantities are unchecked. Measured with Sc alone, in other stacks: −0.05 V for a whole film of its oxide, with fixed charge taken out (Adachi et al., ECS Transactions 11(4), 157, 2007). Measured with Sr alone, in other stacks: the most negative of five caps of unknown dose (Kirsch et al., Applied Physics Letters, 2008), whose shifts were 0.25 to 0.6 V in size (Sivasubramani et al., VLSI Symposium 2007).", "limits": "There is no silicon channel, gate metal or fixed charge, and the layer was put at the interface by hand. The potentials have no explicit long-range electrostatics. PET-MAD's energies favour large dipoles more than r²SCAN's do, so it probably exaggerates differences between layers. The slab's free faces can set its gap. The melt's height is fixed by an assumed volume for each oxide, which the added thickness mostly repeats.", "note": "This is one small glass. Its step scatters from glass to glass by 0.6 to 1.2 V, depending on the layer, so only the mean of many is a prediction. A state's shares are as the DFT code divides it among the atoms, and another division would give other shares.", "zero_of_the_shifts": "The blank only adds HfO₂ to HfO₂, which should shift nothing, yet its vacuum step lies 0.26 ± 0.05 V from that of the stack with no layer, for an unknown cause. So the zero of these shifts is unsure by about that much, and those from the blank were mostly more negative than the measured ones.", "threshold_shift_of_all_cells_V": {"mean": -0.715, "standard_error": 0.079, "cells": 128, "mean_from_the_stack_with_no_layer": -0.45}, "r2SCAN": {"vacuum_step_hafnia_less_silica_eV": -1.337, "slab_gap_eV": 4.35, "highest_filled_state_shares": {"O": 0.95, "Si": 0.04, "Hf": 0.0, "Sr": 0.0, "Sc": 0.0}, "lowest_empty_state_shares": {"O": 0.33, "Si": 0.0, "Hf": 0.16, "Sr": 0.01, "Sc": 0.49}, "threshold_shift_V": 0.603, "largest_force_left_eV_per_angstrom": 0.636, "dopants": {"Sc": {"effective_coordination_number": 5.27, "oxygen_bond_angstrom": 2.116, "share_of_its_oxygens_on_Si": 0.18, "share_of_its_oxygens_on_Hf": 0.82}, "Sr": {"effective_coordination_number": 5.7, "oxygen_bond_angstrom": 2.589, "share_of_its_oxygens_on_Si": 0.7, "share_of_its_oxygens_on_Hf": 0.39}}, "Si_O_Si_bridges": 45, "oxygens_on_one_Si": 8, "O_O_bonds": 0}, "structure_from_the_learned_potentials": {"cell_angstrom": [10.5, 10.5, 29.0], "elements": "O O Si O O O O O O O Si O O O Si Si O O Si Si O O Si Si O O Si O Si Si O Si Si Si Si Si O Si Si O Si O Si O O O O O Si O O O O O O Si O O O O O O O Si O O Si O O O O O O Hf Hf Hf O O O Hf O O O O O Hf O O O Hf Hf Hf O O O Hf O O O O O Hf O O O O O O O Hf O O O O Hf O Hf O O Hf Hf O O O Hf O O O O O Hf O Hf Hf Hf Hf O Hf O O O Hf O Hf Sr Sr O O O O Sr Sr Sc O O O Sc O O O Sc Sc", "tags": "101000101101001011110110100000111000111111111010111100001000001000010111221122212111221111121222212112122121221211111212211122222221111211122221111111111111111111", "positions_angstrom": [[8.425, 8.832, 10.072], [10.096, 2.97, 6.146], [0.921, 9.606, 11.242], [10.276, 7.886, 8.269], [8.275, 9.634, 7.626], [0.673, 5.413, 7.388], [8.16, 4.483, 10.598], [6.567, 9.819, 5.481], [1.167, 6.43, 9.855], [0.634, 0.488, 12.045], [7.968, 6.648, 6.495], [4.745, 7.27, 16.159], [10.433, 0.871, 7.69], [6.603, 4.826, 8.487], [6.035, 7.2, 11.859], [10.237, 1.318, 6.136], [4.016, 3.996, 13.507], [9.592, 2.038, 13.614], [9.64, 1.215, 12.258], [1.72, 5.037, 10.442], [8.426, 7.992, 5.639], [4.049, 0.274, 11.118], [4.267, 4.617, 11.978], [3.906, 7.888, 8.045], [2.804, 5.461, 11.626], [9.047, 0.356, 5.512], [1.273, 0.52, 8.522], [5.052, 3.951, 6.665], [8.095, 9.594, 6.013], [8.754, 8.41, 8.578], [5.522, 4.228, 10.924], [3.893, 9.229, 10.977], [3.131, 2.757, 9.727], [2.573, 0.771, 5.982], [4.541, 2.48, 7.116], [5.128, 10.182, 6.146], [2.341, 8.879, 11.648], [8.616, 7.29, 14.999], [8.625, 8.905, 11.678], [7.506, 7.876, 12.293], [6.685, 5.014, 10.087], [4.968, 8.428, 11.919], [3.078, 4.036, 14.878], [2.509, 4.225, 9.3], [3.47, 3.032, 11.298], [2.347, 10.496, 7.417], [4.234, 3.984, 16.086], [4.578, 6.407, 7.896], [9.509, 3.616, 10.202], [0.354, 4.265, 10.909], [6.435, 6.585, 10.408], [9.354, 2.158, 10.908], [7.896, 7.128, 8.064], [5.435, 1.147, 6.828], [3.135, 2.264, 6.32], [9.962, 4.317, 7.108], [8.56, 10.455, 12.149], [4.354, 2.448, 8.723], [2.32, 7.533, 7.806], [6.473, 6.124, 6.138], [8.878, 5.3, 6.385], [1.109, 0.936, 5.301], [3.997, 8.513, 9.529], [0.96, 6.769, 8.282], [9.624, 3.639, 8.555], [4.681, 8.892, 7.031], [5.628, 5.337, 7.288], [1.9, 1.74, 9.385], [3.78, 10.468, 5.222], [10.271, 8.532, 11.805], [2.211, 2.661, 14.926], [0.913, 9.891, 9.65], [5.782, 5.699, 21.767], [7.036, 2.197, 23.349], [5.667, 2.299, 16.285], [3.33, 3.985, 18.483], [8.505, 5.701, 21.954], [5.782, 2.198, 21.767], [5.744, 0.448, 23.724], [3.312, 7.309, 17.597], [5.743, 7.454, 23.723], [9.753, 2.09, 17.911], [10.093, 4.129, 16.092], [4.231, 9.134, 18.15], [0.49, 3.95, 23.715], [9.621, 7.45, 22.242], [1.952, 2.427, 17.788], [10.032, 6.61, 14.377], [7.189, 9.084, 18.03], [3.542, 0.559, 18.174], [6.101, 2.1, 19.667], [7.039, 9.196, 23.349], [4.628, 4.012, 20.151], [3.257, 2.2, 21.963], [5.785, 9.194, 21.765], [9.619, 3.949, 22.241], [0.49, 0.449, 23.716], [7.168, 7.448, 19.997], [8.506, 9.198, 21.955], [1.845, 7.552, 19.297], [4.597, 0.45, 19.993], [4.369, 7.452, 22.253], [7.41, 6.161, 14.944], [8.186, 7.448, 23.772], [2.931, 3.95, 23.775], [9.9, 7.395, 20.138], [5.743, 3.952, 23.724], [9.901, 3.888, 20.027], [8.184, 3.95, 23.767], [1.781, 9.198, 23.348], [7.132, 3.834, 19.451], [0.489, 7.449, 23.716], [4.672, 7.403, 20.118], [4.578, 2.359, 18.261], [5.983, 5.727, 19.677], [1.804, 7.617, 16.346], [0.565, 2.242, 19.537], [0.532, 5.694, 21.759], [8.094, 8.755, 14.746], [1.783, 5.697, 23.347], [7.038, 5.7, 23.348], [4.585, 5.621, 18.15], [9.923, 0.544, 20.132], [4.3, 0.67, 16.297], [9.62, 0.45, 22.243], [3.254, 9.202, 21.963], [2.93, 0.45, 23.778], [3.255, 5.701, 21.961], [0.529, 2.197, 21.761], [8.186, 0.448, 23.77], [4.37, 0.45, 22.254], [7.152, 0.38, 20.013], [8.573, 7.517, 18.488], [0.672, 9.165, 19.678], [5.862, 9.087, 19.649], [4.371, 3.952, 22.252], [7.222, 5.974, 17.943], [0.462, 6.058, 16.29], [1.805, 0.244, 19.144], [0.531, 9.195, 21.761], [8.502, 2.199, 21.954], [1.783, 2.199, 23.347], [2.929, 7.45, 23.776], [0.786, 5.682, 19.649], [1.681, 7.097, 13.354], [8.053, 3.779, 14.157], [6.104, 1.915, 14.466], [2.081, 5.301, 14.946], [1.985, 5.446, 17.807], [9.784, 9.225, 18.278], [3.956, 1.463, 13.152], [6.046, 9.326, 15.829], [8.478, 0.33, 18.518], [9.244, 7.251, 16.532], [6.918, 1.466, 17.707], [9.91, 5.708, 18.196], [5.973, 5.678, 16.326], [5.217, 5.993, 12.613], [1.921, 3.93, 19.906], [7.057, 3.833, 16.425], [8.517, 4.053, 17.945], [0.601, 2.508, 16.18]]}, "structure_after_r2SCAN": {"cell_angstrom": [10.5, 10.5, 29.0], "elements": "O O Si O O O O O O O Si O O O Si Si O O Si Si O O Si Si O O Si O Si Si O Si Si Si Si Si O Si Si O Si O Si O O O O O Si O O O O O O Si O O O O O O O Si O O Si O O O O O O Hf Hf Hf O O O Hf O O O O O Hf O O O Hf Hf Hf O O O Hf O O O O O Hf O O O O O O O Hf O O O O Hf O Hf O O Hf Hf O O O Hf O O O O O Hf O Hf Hf Hf Hf O Hf O O O Hf O Hf Sr Sr O O O O Sr Sr Sc O O O Sc O O O Sc Sc", "tags": "101000101101001011110110100000111000111111111010111100001000001000010111221122212111221111121222212112122121221211111212211122222221111211122221111111111111111111", "positions_angstrom": [[8.421, 8.748, 10.12], [10.096, 2.97, 6.146], [0.911, 9.532, 11.135], [10.276, 7.886, 8.269], [8.275, 9.634, 7.626], [0.673, 5.413, 7.388], [8.258, 4.635, 10.579], [6.567, 9.819, 5.481], [1.2, 6.442, 9.844], [0.684, 0.472, 11.861], [7.968, 6.648, 6.495], [5.141, 7.259, 15.416], [10.433, 0.871, 7.69], [6.603, 4.826, 8.487], [5.905, 7.289, 11.733], [10.237, 1.318, 6.136], [4.441, 3.851, 13.273], [9.95, 1.868, 13.664], [9.751, 1.169, 12.212], [1.76, 5.064, 10.423], [8.426, 7.992, 5.639], [4.021, 0.287, 10.824], [4.349, 4.516, 11.786], [3.906, 7.888, 8.045], [2.93, 5.415, 11.53], [9.047, 0.356, 5.512], [1.273, 0.52, 8.522], [5.052, 3.951, 6.665], [8.095, 9.594, 6.013], [8.754, 8.41, 8.578], [5.68, 4.214, 10.859], [3.802, 9.258, 10.866], [3.102, 2.751, 9.67], [2.573, 0.771, 5.982], [4.541, 2.48, 7.116], [5.128, 10.182, 6.146], [2.344, 8.892, 11.58], [9.266, 7.145, 14.22], [8.667, 8.895, 11.84], [7.154, 8.175, 12.244], [6.764, 5.094, 10.046], [4.733, 8.448, 11.968], [3.34, 3.778, 14.488], [2.49, 4.221, 9.256], [3.56, 3.016, 11.2], [2.347, 10.496, 7.417], [4.427, 3.676, 15.707], [4.578, 6.407, 7.896], [9.56, 3.688, 10.194], [0.412, 4.277, 10.904], [6.421, 6.646, 10.338], [9.331, 2.34, 11.094], [7.896, 7.128, 8.064], [5.435, 1.147, 6.828], [3.135, 2.264, 6.32], [9.962, 4.317, 7.108], [8.6, 10.549, 12.037], [4.354, 2.448, 8.723], [2.32, 7.533, 7.806], [6.473, 6.124, 6.138], [8.878, 5.3, 6.385], [1.109, 0.936, 5.301], [4.055, 8.412, 9.538], [0.96, 6.769, 8.282], [9.624, 3.639, 8.555], [4.681, 8.892, 7.031], [5.628, 5.337, 7.288], [1.85, 1.762, 9.378], [3.78, 10.468, 5.222], [10.295, 8.487, 11.584], [2.439, 2.452, 14.328], [0.986, 9.828, 9.554], [6.232, 5.604, 21.046], [7.486, 2.102, 22.627], [6.124, 2.234, 15.674], [3.777, 3.851, 17.813], [8.955, 5.606, 21.232], [6.232, 2.102, 21.045], [6.194, 0.353, 23.002], [3.807, 7.224, 17.069], [6.193, 7.358, 23.001], [10.191, 1.971, 17.206], [10.386, 4.072, 15.506], [4.679, 9.06, 17.477], [0.94, 3.854, 22.994], [10.071, 7.354, 21.52], [2.421, 2.285, 17.166], [10.621, 6.345, 13.739], [7.629, 9.023, 17.243], [3.971, 0.478, 17.47], [6.586, 1.996, 18.987], [7.488, 9.1, 22.627], [5.085, 3.952, 19.44], [3.707, 2.105, 21.241], [6.235, 9.099, 21.044], [10.069, 3.854, 21.519], [0.94, 0.353, 22.994], [7.612, 7.392, 19.26], [8.956, 9.103, 21.233], [2.306, 7.471, 18.652], [5.061, 0.338, 19.304], [4.819, 7.357, 21.532], [7.894, 6.224, 14.229], [8.636, 7.352, 23.05], [3.381, 3.854, 23.054], [10.34, 7.325, 19.43], [6.193, 3.856, 23.002], [10.334, 3.814, 19.238], [8.634, 3.854, 23.046], [2.231, 9.103, 22.627], [7.578, 3.768, 18.75], [0.939, 7.354, 22.994], [5.101, 7.294, 19.349], [5.058, 2.204, 17.648], [6.456, 5.631, 18.963], [2.284, 7.531, 15.794], [1.051, 2.138, 18.806], [0.982, 5.598, 21.038], [8.981, 8.625, 13.603], [2.233, 5.602, 22.626], [7.488, 5.604, 22.627], [5.096, 5.536, 17.401], [10.373, 0.452, 19.419], [4.771, 0.562, 15.58], [10.07, 0.355, 21.521], [3.704, 9.106, 21.241], [3.38, 0.354, 23.056], [3.705, 5.606, 21.24], [0.979, 2.102, 21.039], [8.636, 0.352, 23.049], [4.82, 0.355, 21.532], [7.614, 0.262, 19.296], [9.035, 7.475, 17.767], [1.122, 9.075, 18.981], [6.314, 9.02, 18.91], [4.821, 3.856, 21.53], [7.722, 5.913, 17.23], [0.914, 5.957, 15.648], [2.276, 0.141, 18.503], [0.981, 9.099, 21.039], [8.952, 2.103, 21.233], [2.233, 2.103, 22.626], [3.379, 7.354, 23.054], [1.246, 5.586, 18.958], [2.856, 7.185, 13.317], [8.437, 3.794, 13.519], [6.659, 1.779, 13.894], [2.45, 5.106, 14.493], [2.463, 5.361, 17.214], [10.251, 9.161, 17.558], [4.468, 1.352, 12.853], [6.656, 9.239, 14.902], [8.957, 0.255, 17.812], [9.699, 7.32, 15.778], [7.437, 1.459, 17.031], [10.36, 5.714, 17.493], [6.459, 5.699, 15.666], [5.173, 6.025, 12.482], [2.351, 3.818, 19.253], [7.367, 3.863, 15.712], [9.01, 4.011, 17.279], [0.675, 2.312, 15.342]]}, "run_times": ["melt and quench of 2 cells with the learned potential PET-MAD, 64 runs (162 atoms): 1,805 to 4,701 s each on 4 vCPUs (AMD EPYC, Intel Xeon).", "r²SCAN relaxation, 128 runs (162 atoms): 118 to 1,779 s each on 16 vCPUs (AMD EPYC, Intel Xeon).", "HSE06 single point, 4 runs (162 atoms): 430 to 992 s each on 16 vCPUs (AMD EPYC, Intel Xeon)."]}